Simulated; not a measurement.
{"formula": "MgP2", "space_group": "P4_32_12", "property": "spin–orbit splittings at the band edges", "method": {"name": "r²SCAN with spin–orbit coupling", "program": "dft", "known_error": "In our tests on 11 semiconductors with no atom heavier than tellurium, r²SCAN's split-off energies were typically 5% under the measured ones (in Carrier and Wei, arXiv:cond-mat/0403409), while its gaps are usually too narrow, and its spin splittings have had only one test against measurement (Sakano et al., arXiv:1205.3005)."}, "notes": ["The bands, and so the gap, were made self-consistent with spin–orbit coupling, with no atom moved.", "Coordinates of k are in the reciprocal axes of the conventional cell.", "The remaining notes are on the crystal's structure and ground state.", "The gap in r²SCAN is typically 20 to 30% too narrow, by our tests."], "structure": {"cell": {"a": 5.31, "c": 19.639}, "sites": [["Mg", "8b", 0.1256, 0.3535, 0.1991], ["P", "8b", 0.0191, 0.0225, 0.6272], ["P", "8b", 0.196, 0.7199, 0.436]], "relaxed_in": "r²SCAN", "starting_structure": "a guess, made by putting other elements into another crystal's structure, and relaxing or resizing it with learned potentials"}, "values": {"r²SCAN_gap_without_the_coupling_eV": 1.66, "r²SCAN_gap_with_the_coupling_eV": 1.65, "valence_top_at": "near k = (0.25, 0.25, 0)", "conduction_bottom_at": "Γ", "valence_spin_splitting_meV": 13, "conduction_spin_splitting_meV": 0, "conduction_spin_splitting_coefficient_α_eV_Å": "under 0.05"}, "ground_state": {"method": "r²SCAN", "program": "dft", "energy_above_hull_meV_per_atom": 60, "magnetic_order": "none"}, "notes_on_the_results": {"notes": ["Without the coupling, neither edge is a threefold level that lies clear of the other bands, so no split-off energy is given.", "Spins at the valence edge: the band's two branches lie 13 meV apart. The edge is a valley away from the k-points at which time reversal makes them meet, so it has no linear coefficient.", "Spins at the conduction edge: the band's two branches lie within 1 meV of each other. Near Γ they have no splitting that is linear in k, or one with a coefficient under 0.05 eV Å."]}, "run_times": {"this_property": ["r²SCAN+SOC single point with band energies (24 atoms, 18 k-points, with a search for the band edges over many further k-points): 1.9 min on 16 vCPUs (AMD EPYC)."]}}